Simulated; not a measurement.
{"formula": "Zn7P10", "space_group": "Fdd2", "property": "point defect", "of": {"defect": "Si on P's site", "site": ["P", "16b", 0.0497, 0.3696, 0.5967]}, "method": {"name": "r²SCAN supercell at one k-point, searched from several starting structures in PBEsol, corrected for its size, and set against HSE06's band edges", "program": "VASP 6.6.1, with our DFT code for the band edges and the permittivity, and pydefect 0.10.1 for the correction", "known_error": "Twenty-four acceptors' levels were 0.26 eV from measured ones on average, and mostly too deep; formation energies were 0.5 eV off for Schottky and Frenkel pairs, nearly all in halides, and a like calculation of neutral oxygen vacancies was 0.8 eV off."}, "notes": ["Charges from +1 to −1 were calculated, in a supercell of 102 atoms whose images lie 12.6 Å apart. There, at one mean-value k-point, away from Γ, VASP relaxed eleven defect structures with PBEsol, and then, with r²SCAN, the best at each charge that the defect held. A relaxation stops, often at its first step in the second functional, once it is predicted to gain under 4 meV more in the first or 8 meV in the second, and that gain is counted. One that runs out of steps may have up to 50 meV left. The size correction (after Kumagai and Oba) uses a static permittivity of 18 to 20 by axis. Of three sites it is on the one that is lowest at a charge of −1, by 0.19 and 0.82 eV in PBEsol. Its other charges were started only there, and on another site its levels may differ. Of the five sites that P has, only three were calculated.", "The remaining notes are on the crystal's structure and ground state.", "The gap in r²SCAN is typically 20 to 30% too narrow, by our tests."], "caution": "Some of these results are doubtful; see the notes after them.", "structure": {"cell": {"a": 21.507, "b": 26.074, "c": 4.36}, "sites": [["Zn", "8a", 0, 0, 0], ["Zn", "16b", 0.0002, 0.2019, 0.4709], ["Zn", "16b", 0.1117, 0.2896, 0.6666], ["Zn", "16b", 0.1204, 0.4226, 0.2698], ["P", "16b", 0.036, 0.1376, 0.821], ["P", "16b", 0.0416, 0.0611, 0.6375], ["P", "16b", 0.0439, 0.4402, 0.8615], ["P", "16b", 0.0497, 0.3696, 0.5967], ["P", "16b", 0.0798, 0.2482, 0.2149]], "relaxed_in": "r²SCAN", "starting_structure": "a calculated one from the Materials Cloud three-dimensional crystals database, as copied in the data set Massive Atomic Diversity"}, "values": {"host_band_gap_eV": 2.12, "stable_charges": [1, 0, -1], "transition_levels": [{"charges": "+1/0", "above_valence_band_eV": 0.49, "below_conduction_band_eV": 1.63}, {"charges": "0/-1", "above_valence_band_eV": 0.52, "below_conduction_band_eV": 1.59}], "formation_energy_with_fermi_level_at_valence_band_top_eV": {"+1": 0.98, "0": 1.47, "-1": 1.99}, "formation_energy_with_fermi_level_in_mid_gap_eV": 0.93, "growth_for_these_energies": {"favours_the_defect": "most", "chemical_potentials_from_elements_at_0_K_eV": {"Si": -0.62, "P": -0.4}, "in_equilibrium_with": ["the phases into which the crystal would decompose, in its place", "solid ZnP₂ from the Materials Project", "solid Zn₃P₂ from the Materials Project", "solid ZnSiP₂ from the Materials Project"]}, "unpaired_electrons": {"+1": 0, "0": 1, "-1": 0}, "capture_of_a_carrier": {"charge_before": 0, "captures": "electron", "zero_phonon_line_eV": 1.59, "relaxation_energy_eV": 0.18, "mean_phonon_energy_meV": 27, "huang_rhys_factor": 6.6, "classical_barrier_to_nonradiative_capture_eV": 2.83, "emission_peak_if_radiative_eV": 1.42, "emission_width_at_300_K_eV": 0.24}}, "ground_state": {"method": "r²SCAN", "program": "our DFT code", "energy_above_hull_meV_per_atom": 71, "magnetic_order": "none"}, "notes_on_the_results": {"notes": ["Aligned by the mean electrostatic potential, HSE06's valence-band top lies 0.28 eV below r²SCAN's, and its conduction-band bottom 0.14 eV above r²SCAN's, whose gap is 1.69 eV with the supercell's settings. Unless it is said below, a deep level stays put while those edges move, so its depth changes by that edge's shift.", "At a charge of −1, it has 2 P at 2.23 Å and 3 Zn at 2.42 to 2.60 Å, where P had 2 P at 2.18 to 2.21 Å and 3 Zn at 2.49 to 2.70 Å. At a charge of 0, with one unpaired electron and 30% of the atoms' spin on one Si and one Zn, it has 2 P at 2.23 Å and 3 Zn at 2.42 to 2.65 Å, where P had 2 P at 2.18 to 2.21 Å and 3 Zn at 2.49 to 2.70 Å. At a charge of +1, it has 3 P at 2.25 to 2.55 Å and 2 Zn at 2.47 to 2.56 Å, where P had 2 P at 2.18 to 2.21 Å and 3 Zn at 2.49 to 2.70 Å (of which 1 Zn is now 3.87 Å away), and lies 0.9 Å off the site.", "These energies put the crystal 71 meV per atom above its competing phases of other formulas, so it is taken as level with them, which narrows the chemical potentials' range or fixes them.", "At a charge of 0 the defect can capture an electron from the conduction-band bottom, which frees 1.59 eV. The atoms then move, by 1.7 amu^½ Å in mass-weighted distance, and give 0.18 eV to phonons, so the emission peaks at 1.42 eV. Of that relaxation, 0.05 eV is the correction for the cell's size, mostly for the ions' polarisation beyond it. The motion and its forces are only those within the cell. By the forces that set off that motion, the phonons' mean energy is 27 meV, and so the Huang–Rhys factor is 6.6. That makes the band 0.16 eV wide at half its height in the cold, and 0.24 eV at 300 K. The two states' parabolas cross 2.8 eV up, which is the classical barrier to capture without light. Any error in HSE06's gap passes into these energies. Stiff modes rule the phonons' mean energy, so the Huang–Rhys factor is a lower bound. In our tests in GaN, this method's emission peaks were 0.15 to 0.9 eV too low.", "With the Fermi level less than 0.13 eV below the conduction-band bottom its energy is below zero, so it would form until it had pushed the Fermi level back. No growth is in equilibrium with so unstable a crystal. Its own atoms' chemical potentials are on average 0.07 eV higher than those that are used, and one element's may be many times that, which would shift the formation energies, but not the levels.", "The charge 0 is stable by only 0.02 eV, which is within this method's error, so it may not be stable at all. Only the nearest neighbours are listed, so longer bonds may be left out."]}, "run_times": {"this_property": ["Our DFT code, r²SCAN single point (34 atoms, 24 k-points): 27 s on 4 vCPUs (AMD EPYC).", "Our DFT code, HSE06 single point with band energies (34 atoms, 24 k-points, bands at 4 k-points): 5.6 min on 32 vCPUs (AMD EPYC).", "Our DFT code, r²SCAN single point with band energies (34 atoms, 40 k-points, bands at 4 k-points): 17 s on 16 vCPUs (AMD EPYC).", "Our DFT code, r²SCAN DFPT Γ-point phonons, permittivity and Born charges with their ground state (34 atoms, 36 k-points, 243-point k-mesh for the density and further k-points of its own for the field's response): 6.6 min on 16 vCPUs (AMD EPYC).", "pydefect, finite-size charge corrections, 33 runs: 2 to 6 s each on 4 vCPUs (AMD EPYC), summing to 89 s.", "Its runs, timed or not, include those on the perfect crystal, and any on an element, but not those behind its hull of competing phases."]}}